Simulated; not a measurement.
{"formula": "Ca3Au9Si2", "space_group": "Pnnm", "property": "electric field gradients and quadrupole couplings", "method": {"name": "r²SCAN", "program": "dft", "known_error": "These runs use's own PAW data, which differ from the ground state's."}, "notes": ["The gradients are for atoms at rest. Vzz is the tensor's principal value of largest size. A coupling is the size of eQVzz/h, for the isotope's tabulated quadrupole moment Q (Stone, IAEA, INDC(NDS)-0833, 2021). A site's number counts its element's sites in the structure's order.", "Spin–orbit coupling is left out, which can move the gradients at and beside Au. In our tests it moved some heavy elements' by next to nothing, and Bi's in Bi₂Se₃ by over half."], "caution": "Some of these results are doubtful; see the notes after them.", "structure": {"cell": {"a": 9.3, "b": 13.426, "c": 4.461}, "sites": [["Ca", "2a", 0, 0, 0], ["Ca", "4g", 0.0082, 0.3145, 0], ["Au", "2d", 0, 0.5, 0.5], ["Au", "4g", 0.2196, 0.5044, 0], ["Au", "4g", 0.2582, 0.139, 0], ["Au", "4g", 0.2774, 0.8603, 0], ["Au", "4g", 0.4087, 0.3408, 0], ["Si", "4g", 0.3365, 0.6816, 0]], "relaxed_in": "r²SCAN", "starting_structure": "a guess, made by putting other elements into another crystal's structure, and relaxing or resizing it with learned potentials"}, "values": {"sites": {"Ca1": {"Vzz_1e21_V_per_m2": 1.13, "asymmetry": 0.73, "isotope": "43Ca", "quadrupole_coupling_size_MHz": 1.12, "highest_NQR_line_MHz": 0.226}, "Ca2": {"Vzz_1e21_V_per_m2": -0.53, "asymmetry": 0.3, "isotope": "43Ca", "quadrupole_coupling_size_MHz": 0.527, "highest_NQR_line_MHz": 0.112}, "Au1": {"Vzz_1e21_V_per_m2": -12.7, "asymmetry": 0.11, "Vzz_axis": "at 38° to its shortest bond (to Au)", "isotope": "197Au", "quadrupole_coupling_size_MHz": 169, "highest_NQR_line_MHz": 84.4}, "Au2": {"Vzz_1e21_V_per_m2": 20.1, "asymmetry": 0.5, "Vzz_axis": "along a", "isotope": "197Au", "quadrupole_coupling_size_MHz": 266, "highest_NQR_line_MHz": 139}, "Au3": {"Vzz_1e21_V_per_m2": -30.9, "asymmetry": 0.94, "Vzz_axis": "along c", "isotope": "197Au", "quadrupole_coupling_size_MHz": 409, "highest_NQR_line_MHz": 232}, "Au4": {"Vzz_1e21_V_per_m2": 14.9, "asymmetry": 0.21, "Vzz_axis": "along a", "isotope": "197Au", "quadrupole_coupling_size_MHz": 197, "highest_NQR_line_MHz": 99.2}, "Au5": {"Vzz_1e21_V_per_m2": -26.2, "asymmetry": 0.3, "Vzz_axis": "at 18° to its shortest bond (to Si)", "isotope": "197Au", "quadrupole_coupling_size_MHz": 346, "highest_NQR_line_MHz": 176}, "Si": {"Vzz_1e21_V_per_m2": 1.39, "asymmetry": 0.17}}}, "ground_state": {"method": "r²SCAN", "program": "dft", "energy_above_hull_meV_per_atom": 0, "magnetic_order": "none"}, "notes_on_the_results": {"notes": ["At Au1, a coarser mesh of k-points changes the gradient by 5%.", "At Au4, a coarser mesh of k-points changes the gradient by 5%.", "By Löwdin's projections in the DFT code, Au2's d orbitals hold 9.71 electrons, and dxy + dx²−y² − (dxz + dyz)/2 − dz² is −0.02, with z along the axis of Vzz; Au3's d orbitals hold 9.64 electrons, and dxy + dx²−y² − (dxz + dyz)/2 − dz² is +0.10, with z along the axis of Vzz; Au5's d orbitals hold 9.68 electrons, and dxy + dx²−y² − (dxz + dyz)/2 − dz² is +0.08, with z along the axis of Vzz. These counts move charge from anions to cations, so they compare only between sites with like neighbours, and to about 0.03 electron. A positive imbalance makes Vzz more positive, but uneven p orbitals, which aren't counted, often outweigh it.", "The gradient at Au1, Au2, Au3, Au4 and Au5 is less sure than the known error says. Those of linear gold(I) were 11 to 38% too small, and those of square-planar gold(III) up to 1.9 mm/s off, most of all where the measured one is near zero.", "At Ca1, Ca2 and Si, a coarser mesh of k-points may change the gradient by up to a quarter, or by 0.04 × 10²¹ V/m² where it is small.", "Where the asymmetry is near 1, Vzz's sign and axis say little."]}, "run_times": {"this_property": ["r²SCAN single point with electric field gradients (28 atoms, 192 k-points): 5.2 min on 4 vCPUs (Intel Xeon).", "r²SCAN single point with electric field gradients on a coarser k-mesh as a check (28 atoms, 135 k-points): 1.8 min on 4 vCPUs (Intel Xeon).", "r²SCAN single point (28 atoms, 162 k-points): 74 s on 16 vCPUs (Intel Xeon).", "Together these used 48 vCPU-minutes."]}}